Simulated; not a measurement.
{"formula": "CaIrIn4", "space_group": "Cmcm", "property": "relaxed structure and formation energy", "method": {"name": "r²SCAN", "program": "dft", "known_error": "On alloys and other crystals with few anions or none in our tests, it missed measured formation enthalpies by 0.05 eV per atom and volumes by 1.5% on average. Its competing phases and elements may have used any of our builds. Put on one zero, their energies agreed within 0.13 meV per atom in nine of ten, but about one magnetic run in fifty ended in another state."}, "notes": ["A learned potential took the relaxation's first steps, and DFT finished it. No distortion of lower symmetry was looked for, except any that an order of spins or orbitals brings, so the crystal may be unstable against one.", "The values with spin–orbit coupling rest on a further run, with no atom moved. All the others leave it out.", "The hull is built from a list of measured and predicted phases of these elements, in the same method. Most of those were relaxed by a learned potential and then loosely by DFT, which in a few left the potential's cell as it was.", "In our tests the cohesive energies of 22 transition metals missed by 0.4 eV per atom on average, and a compound carries its elements' errors in proportion.", "The states at the Fermi level are averaged over about 0.1 eV.", "A label such as In1 counts that element's sites, in the structure's order.", "The formation energy is relative to fcc Ca, fcc Ir and tetragonal In."], "values": {"formation_energy_eV_per_atom": -0.442, "energy_above_hull_meV_per_atom": 24, "cohesive_energy_eV_per_atom": 3.58, "band_gap_eV": 0.0, "states_at_fermi_level_per_eV_per_atom": 0.42, "unenhanced_sommerfeld_coefficient_mJ_per_K2_per_mol_of_atoms": 0.99, "density_g_per_cm3": 8.19, "volume_Å3_per_atom": 23.37, "magnetic_order": "none", "formation_energy_with_spin_orbit_eV_per_atom": -0.439, "band_gap_with_spin_orbit_eV": 0.0, "states_at_fermi_level_with_spin_orbit_per_eV_per_atom": 0.42, "dimensions_of_bonding": 3, "is_polar": false, "nearest_neighbours_Å": {"Ir–In": 2.68, "In–In": 3.05, "Ca–Ir": 3.27}, "neighbours": {"Ca": "2 Ir at 3.27 Å and 13 In at 3.28 to 3.92 Å", "Ir": "7 In (1 at 2.68, 2 at 2.70 and 4 at 2.78 Å) and 2 Ca at 3.27 Å", "In1": "6 In (2 at 3.11 and 4 at 3.12 Å) and 4 Ca at 3.65 Å", "In2": "1 Ir at 2.68 Å, 8 In (4 at 3.12 and 4 at 3.34 Å) and 3 Ca (1 at 3.31 and 2 at 3.92 Å)", "In3": "3 Ir (1 at 2.70 and 2 at 2.78 Å), 6 In at 3.05 to 3.34 Å and 3 Ca (2 at 3.28 and 1 at 3.46 Å)"}, "lowest_mixture_of_other_formulas": [{"formula": "Ca2Ir3In9", "space_group": "Cmcm", "share_of_atoms": 0.583, "formation_energy_eV_per_atom": -0.434, "structure_is_by_analogy": true}, {"formula": "CaIrIn5", "space_group": "P4/mmm", "share_of_atoms": 0.292, "formation_energy_eV_per_atom": -0.415, "structure_is_from": "OQMD"}, {"formula": "CaIn2", "space_group": "P6_3/mmc", "share_of_atoms": 0.125, "formation_energy_eV_per_atom": -0.594, "structure_is_from": "the Materials Project"}], "energy_above_that_mixture_meV_per_atom": 7}, "structure": {"cell": {"a": 4.44, "b": 16.774, "c": 7.53}, "sites": [["Ca", "4c", 0, 0.3692, 0.25], ["Ir", "4c", 0, 0.7261, 0.25], ["In", "4a", 0, 0, 0], ["In", "4c", 0, 0.5663, 0.25], ["In", "8f", 0, 0.1842, 0.0478]], "relaxed_in": "r²SCAN", "before_relaxation": {"source": "a calculated one from the Alexandria database", "space_group": "Cmcm", "cell": {"a": 4.456, "b": 16.907, "c": 7.64}, "sites": [["Ca", "4c", 0, 0.3687, 0.25], ["Ir", "4c", 0, 0.727, 0.25], ["In", "4a", 0, 0, 0], ["In", "4c", 0, 0.5666, 0.25], ["In", "8f", 0, 0.1841, 0.0477]]}}, "notes_on_the_results": {"notes": ["The crystal lies 24 meV per atom above another structure of this formula, one from the Materials Project in space group Pmma. That structure has a formation energy of −0.466 eV per atom and 23.2 Å³ per atom, and is listed with 12 atoms in its primitive cell. On its own mesh of k-points, that structure's gap is zero in r²SCAN. The Materials Project or the COD lists a sample in that space group.", "No lower state came from starting with parallel or opposed spins."]}, "run_times": {"relaxation_and_ground_state": ["The learned potential PET-MAD, first guess at the structure, which DFT may not use (12 atoms): 14 s on 4 vCPUs (Intel Xeon).", "r²SCAN single point, 2 runs (12 atoms): 9 s (45 k-points, spin-polarised) and 9 s (144 k-points, light settings) on 4 vCPUs (AMD EPYC).", "r²SCAN single point, 8 runs: from 8 s (12 atoms, 144 k-points, spin-polarised, light settings) to 21 s (24 atoms, 72 k-points, spin-polarised, light settings) on 16 vCPUs (AMD EPYC), summing to 1.8 min.", "r²SCAN relaxation (12 atoms, 160 k-points, 5 steps): 22 s on 16 vCPUs (Intel Xeon).", "r²SCAN single point with band energies (12 atoms, 162 k-points, bands at 152 k-points): 13 s on 16 vCPUs (AMD EPYC).", "r²SCAN single point with density of states (12 atoms, 80 k-points, 640-point k-mesh for the density of states): 15 s on 16 vCPUs (Intel Xeon).", "r²SCAN+SOC single point with density of states (12 atoms, 80 k-points, 640-point k-mesh for the density of states): 34 s on 16 vCPUs (AMD EPYC).", "Together these used 54 vCPU-minutes."]}}